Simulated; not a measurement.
{"formula": "CaScAu4Ga2", "space_group": "R-3m", "property": "plasma frequency and Fermi velocity", "method": {"name": "r²SCAN", "program": "The DFT code and BoltzTraP2 26.3.1", "known_error": "In our tests on 28 metals, its plasma frequencies missed the measured ones by 13% in the median and were mostly too high, most of all in the magnets Fe and FeSn, at 1.7 and 2.6 times the measured."}, "notes": ["BoltzTraP2 interpolated the bands from 2891 irreducible k-points. The sums over the Fermi surface are at 300 K, without spin–orbit coupling. The plasma frequency is Drude's, unscreened. All electrons are taken to have one mean free path λ, which isn't calculated. Correlations that make electrons heavier are left out."], "values": {"plasma_frequency_eV": 5.62, "rms_fermi_velocity_1e5_m_per_s": 7.95, "resistivity_times_mean_free_path_1e-16_ohm_m2": 12.9, "lowest_plasma_frequency_eV": 4.53, "highest_plasma_frequency_eV": 6.09, "resistivity_times_mean_free_path_along_best_axis_1e-16_ohm_m2": 11.2, "resistivity_times_mean_free_path_along_worst_axis_1e-16_ohm_m2": 18.6}, "structure": {"cell": {"a": 4.569, "c": 25.453}, "sites": [["Ca", "3a", 0, 0, 0], ["Sc", "3b", 0, 0, 0.5], ["Au", "6c", 0, 0, 0.125], ["Au", "6c", 0, 0, 0.3922], ["Ga", "6c", 0, 0, 0.2458]], "relaxed_in": "r²SCAN", "starting_structure": "a calculated one from the Alexandria database"}, "ground_state": {"method": "r²SCAN", "program": "dft", "energy_above_hull_meV_per_atom": 116, "magnetic_order": "none"}, "notes_on_the_results": {"notes": ["The plasma frequency is 6.09 eV in the ab plane and 4.53 along c, with a root mean square of 5.62. On their own k-mesh, these sums have 0.37 states per eV and atom at the Fermi level.", "The resistivity times λ is 11.2 × 10⁻¹⁶ Ω m² in the ab plane and 18.6 along c, with a harmonic mean of 12.9."]}, "run_times": {"this_property": ["r²SCAN single point with band energies, 2 runs (8 atoms, 338 k-points): 14 s (bands at 58 k-points) and 21 s (bands at 144 k-points) on 4 vCPUs (AMD EPYC).", "r²SCAN single point with band energies, 9 runs (8 atoms, 338 k-points): from 13 s (bands at 320 k-points) to 21 s (bands at 964 k-points) on 16 vCPUs (AMD EPYC), summing to 2.5 min.", "BoltzTraP2, band interpolation and Boltzmann transport, 5 runs (8 atoms): from 11 s (6 bands, 58 irreducible k-points) to 89 s (7 bands, 2,891 irreducible k-points) on 4 vCPUs (Intel Xeon), summing to 2.3 min.", "Together these used 52 vCPU-minutes."]}}